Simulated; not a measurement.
{"formula": "Cs2PbCd2Se4", "space_group": "C2/m", "property": "refractive index and optical absorption", "method": {"name": "r²SCAN+rVV10 by independent particles, moved to HSE06's gap, without excitons, local fields, phonons or spin–orbit coupling", "program": "dft", "known_error": "In our tests on 54 crystals with direct gaps over 1.2 eV, it missed the refractive index measured below the gap by 3% on average, while Abbe numbers were about a quarter too high, and absorption near the edge was often only half the measured."}, "notes": ["If p, d or f levels of Pb form a band edge, spin–orbit coupling mixes them, which can brighten a weak or forbidden transition, though not one that parity forbids, and can shrink the spread between polarisations.", "The onsets share the error of HSE06's gap. In our tests on 56 compounds of Tl, Pb or Bi, HSE06 without spin–orbit coupling missed the measured gap by 0.5 eV on average, and was usually too wide.", "Coordinates of k are in the reciprocal axes of the conventional cell."], "caution": "Some of these results are doubtful; see the notes after them.", "structure": {"cell": {"a": 16.606, "b": 4.421, "c": 8.403, "beta": 108.65}, "sites": [["Cs", "4i", 0.128, 0, 0.5436], ["Pb", "2a", 0, 0, 0], ["Cd", "4i", 0.3313, 0, 0.023], ["Se", "4i", 0.2045, 0, 0.1728], ["Se", "4i", 0.4813, 0, 0.2422]], "relaxed_in": "r²SCAN+rVV10", "starting_structure": "a calculated one from the Alexandria database"}, "values": {"refractive_index_at_long_wavelengths": 2.45, "electronic_permittivity": 6.01, "refractive_index_at_589_nm": 2.66, "refractive_index_at_589_nm_by_polarisation": {"at 7° from c": 2.61, "nearly perpendicular to the bc plane": 2.68, "along b": 2.7}, "birefringence_at_long_wavelengths": 0.069, "birefringence_at_589_nm": 0.089, "abbe_number": null, "onset_of_direct_absorption_at_1_per_μm_eV": 2.74, "onset_above_band_gap_eV": 0.5, "onset_of_direct_absorption_at_10_per_μm_eV": 3.26, "direct_absorption_at_589_nm_per_μm": 0, "efficiency_of_an_ideal_solar_cell_0.5_μm_thick_by_direct_absorption_percent": 6.2}, "ground_state": {"method": "r²SCAN+rVV10", "program": "dft", "energy_above_hull_meV_per_atom": 5, "magnetic_order": "none"}, "notes_on_the_results": {"notes": ["Every transition is moved up by 0.43 eV, which makes the least direct gap 2.71 eV, as in HSE06. The band gap in HSE06 is 2.24 eV, and without phonons nothing is absorbed between the two.", "The transition across r²SCAN+rVV10's least direct gap, at a point near k = (0.18, 0, 0.24), is weak: its Kane energy 2|p|²/m is 0.53 eV, as a mean over polarisations. The first transition at that point whose mean Kane energy is 1 eV or more lies 0.41 eV higher.", "Some polarisation reaches 1 per μm at 2.71 eV, and at 2.85 eV all of them do, a spread of 0.14 eV. The first polarisation lies at 7° from c and the last along b, 90° apart.", "Up to 10 eV, the mean ε₂, smoothed by 0.1 eV, has a peak of 13 at 4.2 eV.", "The mean index rises by 0.2145 from 656 to 486 nm, for an Abbe number of 7.8, which doesn't count, since the crystal absorbs at or near those wavelengths.", "Sunlight (AM1.5G) offers 10.0 mA/cm² above the band gap of 2.24 eV, of which a film 500 nm thick on a mirror, with no reflection at its front, absorbs 3.5 by direct transitions. With only the radiative loss of a perfect absorber with that gap, a film's efficiency would be 6.2%. With so indirect a gap a real film also absorbs with a phonon's help, as silicon does, and could be far more efficient.", "Spin–orbit coupling, which is left out, narrows the least direct gap by 0.24 eV, and may move the onsets by as much.", "The remaining notes are on the crystal's structure and ground state.", "Spin–orbit coupling narrows the gap in r²SCAN+rVV10 little, if at all. In our tests on such compounds of Pb, Bi or Po, that gap was typically 20 to 30% narrower than HSE06's, which may itself be too wide."]}, "run_times": {"this_property": ["HSE06 single point with band energies (9 atoms, 36 k-points, bands at 7 k-points): 27 s on 16 vCPUs (Intel Xeon).", "r²SCAN+rVV10 single point with independent-particle optics (9 atoms, 60 k-points, 30-point k-mesh for the optics, 119 bands, k·p interpolation between the k-points): 74 s on 4 vCPUs (Intel Xeon).", "r²SCAN+rVV10 single point with independent-particle optics (9 atoms, 60 k-points, 1 k-point for the optics, 19 empty bands): 46 s on 4 vCPUs (Intel Xeon).", "Together these used 15 vCPU-minutes."]}}